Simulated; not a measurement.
{"formula": "Ca(BF4)F", "space_group": "C2/c", "property": "band gap under pressure", "method": {"name": "r²SCAN, from cells of slightly less and more volume with the shape and atoms relaxed, at 0 K", "program": "dft", "known_error": "In our tests of r²SCAN on nine mostly stiff crystals without moments, the gap's dE/d ln V was on average 1.0 eV from the measured one and its dE/dP 7 meV per GPa, though a soft crystal's error per GPa can be many times that."}, "notes": ["The remaining notes are on the crystal's structure and ground state.", "The gap of a halide in r²SCAN is typically 25 to 35% too narrow, by our tests."], "caution": "Some of these results are doubtful; see the notes after them.", "values": {"gap_slope_with_pressure_meV_per_GPa": 114, "gap_slope_with_log_volume_eV": -1.01, "least_direct_gap_slope_with_log_volume_eV": -1.01, "hydrostatic_bulk_modulus_GPa": 8.8}, "structure": {"cell": {"a": 8.116, "b": 7.538, "c": 7.987, "beta": 118.88}, "sites": [["Ca", "4c", 0.25, 0.25, 0], ["B", "4e", 0, 0.1432, 0.25], ["F", "4e", 0, 0.6657, 0.25], ["F", "8f", 0.0906, 0.249, 0.1761], ["F", "8f", 0.1332, 0.0354, 0.3967]], "relaxed_in": "r²SCAN", "starting_structure": "a calculated one from the Alexandria database"}, "ground_state": {"method": "r²SCAN", "program": "dft", "energy_above_hull_meV_per_atom": 74, "band_gap_eV": 7.7, "magnetic_order": "none"}, "notes_on_the_results": {"notes": ["With 2% less and more volume (steps of 0.02 in ln V), and the shape and atoms relaxed, the pressure changes by +0.20 and −0.15 GPa, which is a bulk modulus of 8.8 GPa. Each 1% of volume changes a by 0.03%, b by 0.87% and c by 0.09%, and the angles too.", "The r²SCAN gap changes by +20 meV when squeezed and by −20 meV when stretched, so dE/d ln V is −1.01 eV and dE/dP is 114.1 meV per GPa.", "The gap stays direct, so the least direct gap has nearly the same slope.", "In this method a strain lowers the structure's energy, so it is mechanically unstable, and these results are for it with its symmetry kept."]}, "run_times": {"this_property": ["r²SCAN relaxation in a fixed cell, 9 runs (14 atoms, 180 k-points): from 9 s (1 step) to 25 s (5 steps) on 16 vCPUs, summing to 2.1 min.", "r²SCAN single point with band energies, 3 runs (14 atoms, 45 k-points, bands at 52 k-points): 12 to 14 s each on 4 vCPUs (AMD EPYC), summing to 39 s.", "Together these used 36 vCPU-minutes."]}}